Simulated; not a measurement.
{"formula": "Y2PdSi3", "space_group": "Fmmm", "property": "surface energy and work function", "of": {"face": "(1 0 0)", "termination": "half a plane of Y, with PdSi3 at 2.02 Å beneath it as cut"}, "method": {"name": "r²SCAN on a slab", "program": "dft", "known_error": "In our r²SCAN tests, work functions were 0.2 eV too low on average and up to 0.7 (37 faces of 16 crystals), and five elements' mean surface energies within 21% of measurement; compounds' are untested."}, "notes": ["The surface stress is rough: in our test on one face of a metal, it went from 0.8 to 1.9 N/m with the mesh and the thickness.", "The cut leaves half of one plane on each side, and a face that ends in a whole plane can have very different values.", "The cut breaks 28.0 Y–Si (3.11 to 3.14 Å) and 14.0 Y–Pd (3.11 to 3.14 Å) bonds per nm², for the two new faces together.", "The slab is bare and stoichiometric. A learned potential (PET-OMat) chose its cut and starting positions, from which r²SCAN relaxed it. A reconstruction may have been missed, and no other thickness was tried."], "structure": {"cell": {"a": 8.179, "b": 8.123, "c": 14.066}, "sites": [["Y", "8f", 0.25, 0.25, 0.25], ["Y", "8g", 0.2446, 0, 0], ["Pd", "8i", 0, 0, 0.3331], ["Si", "8i", 0, 0, 0.1658], ["Si", "16m", 0, 0.2505, 0.0831]], "relaxed_in": "r²SCAN", "starting_structure": "a calculated one from the Alexandria database", "slab": {"atoms": 36, "thickness_A": 12.3, "surface_cell": {"a": 8.12, "b": 8.12, "gamma": 120.0}}}, "values": {"surface_energy_J_per_m2": 1.82, "work_function_eV": 2.64, "tensile_surface_stress_averaged_over_directions_N_per_m": -0.3, "outer_atoms_move_out_from_slab_middle_A": {"Y": {"least": -0.38, "greatest": -0.26}}}, "ground_state": {"method": "r²SCAN", "program": "dft", "energy_above_hull_meV_per_atom": 0, "magnetic_order": "none"}, "notes_on_the_results": {"notes": ["Another cut of this face gives 1.83 J/m², as the mean of its two sides.", "Another cut of this face gives 1.76 J/m², as the mean of its two sides."]}, "run_times": {"this_property": ["The learned potential PET-OMat, first guess at the structure, which DFT may not use (12 atoms): 12 s on 4 vCPUs (AMD EPYC).", "The learned potential PET-OMat, screening and relaxations of candidate slabs, 3 runs (at most 112 atoms): from 42 s (1 face) to 3.4 min (13 faces) on 16 vCPUs, summing to 4.8 min.", "r²SCAN relaxation in a fixed cell, 6 runs (cell with vacuum): from 36 s (48 atoms, 25 k-points, 5 steps) to 2.0 min (36 atoms, 25 k-points, 7 steps) on 16 vCPUs (Intel Xeon), summing to 6.7 min.", "r²SCAN single point, 10 runs: from 26 s (12 atoms, 784 k-points) to 86 s (36 atoms, 49 k-points, cell with vacuum) on 16 vCPUs (Intel Xeon), summing to 9.6 min.", "Together these used 5.6 vCPU-hours.", "These runs were for 6 cuts of its faces together."]}}